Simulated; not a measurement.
{"formula": "W3MnB4", "space_group": "Pmm2", "property": "surface energy and work function", "of": {"face": "(0 1 0)", "terminations": ["W2B2, with WMnB2 at 1.57 Å beneath it as cut", "WMnB2, with W2B2 at 1.57 Å beneath it as cut"]}, "method": {"name": "r²SCAN on a slab", "program": "dft", "known_error": "In our r²SCAN tests on four faces of Fe and Ni, work functions were 0.25 to 1.0 eV too low, and Fe's mean surface energy matched measurement; other magnets' are untested."}, "notes": ["The slab was started in the crystal's magnetic order, and no other was tried at the face.", "The surface stress is rough: in our test on one face of a metal, it went from 0.8 to 1.9 N/m with the mesh and the thickness.", "The moments are sizes, for each element's outermost atoms, however deep those lie. Each is within a sphere whose radius is about 0.4 of its atom's shortest bond, so a change in that bond at the face changes the value by that alone.", "The cut breaks 35.5 W–B (2.30 to 2.38 Å), 19.7 W–W (2.81 to 3.14 Å), 11.8 Mn–B (2.22 to 2.26 Å) and 7.9 W–Mn (2.80 Å) bonds per nm², for the two new faces together.", "The slab's two sides differ, so its energy and stress are their means, and any pair of numbers is in the order of the terminations.", "The slab is bare and stoichiometric. A learned potential (PET-OMat) chose its cut and starting positions, from which r²SCAN relaxed it, with its middle held. A reconstruction may have been missed, and no other thickness was tried.", "The values leave out spin–orbit coupling.", "The remaining notes are on the crystal's structure and ground state.", "r²SCAN can give a metal moments that are too large, or that the real one lacks, and can choose the wrong order."], "values": {"mean_surface_energy_J_per_m2": 3.8, "work_function_eV": [4.78, 4.61], "mean_tensile_surface_stress_averaged_over_directions_N_per_m": 3.0, "outer_atoms_move_out_from_slab_middle_A": [{"W": -0.13, "B": -0.04}, {"W": -0.14, "Mn": 0.07, "B": -0.02}], "moment_within_spheres_of_topmost_atoms_μB": [{"Mn": 2.45}, {"Mn": 3.58}], "their_moment_within_spheres_in_the_crystal_μB": [{"Mn": 2.52}, {"Mn": 2.52}]}, "structure": {"cell": {"a": 3.068, "b": 3.138, "c": 8.272}, "sites": [["W", "1a", 0, 0, 0], ["W", "1b", 0, 0.5, 0.4893], ["W", "1c", 0.5, 0, 0.7022], ["Mn", "1d", 0.5, 0.5, 0.2102], ["B", "1a", 0, 0, 0.2773], ["B", "1b", 0, 0.5, 0.7913], ["B", "1c", 0.5, 0, 0.4005], ["B", "1d", 0.5, 0.5, 0.9181]], "relaxed_in": "r²SCAN", "starting_structure": "a calculated one from the Materials Project", "slab": {"atoms": 32, "thickness_A": 12.6, "surface_cell": {"a": 3.07, "b": 8.27, "gamma": 90.0}}}, "ground_state": {"method": "r²SCAN", "program": "dft", "energy_above_hull_meV_per_atom": 5, "magnetic_order": "ferromagnetic"}, "run_times": {"this_property": ["The learned potential PET-OMat, first guess at the structure, which DFT may not use (8 atoms): 9 s on 4 vCPUs (AMD EPYC).", "The learned potential PET-OMat, screening and relaxations of candidate slabs, 3 runs (at most 96 atoms): from 24 s (1 face) to 2.3 min (12 faces) on 16 vCPUs, summing to 3.3 min.", "r²SCAN relaxation in a fixed cell (16 atoms, 144 k-points, spin-polarised, cell with vacuum, 5 steps): 54 s on 4 vCPUs (Intel Xeon 6975P-C).", "r²SCAN single point, 2 runs (spin-polarised): 97 s (16 atoms, 324 k-points, cell with vacuum) and 2.4 min (8 atoms, 2,592 k-points) on 4 vCPUs.", "r²SCAN relaxation in a fixed cell, 2 runs (32 atoms, 60 k-points, spin-polarised, cell with vacuum): 67 s (7 steps) and 71 s (6 steps) on 16 vCPUs (AMD EPYC).", "r²SCAN single point, 4 runs (spin-polarised): from 32 s (8 atoms, 2,646 k-points) to 70 s (32 atoms, 126 k-points, cell with vacuum) on 16 vCPUs, summing to 3.3 min.", "Together these used 2.7 vCPU-hours.", "These runs were for 3 cuts of its faces together."]}}